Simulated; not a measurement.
{"formula": "Ta4GaAlB2", "space_group": "P-6m2", "property": "orbital make-up of the electronic states", "method": {"name": "r²SCAN, with Löwdin's projections of the states", "program": "our DFT code", "known_error": "In our tests on 61 crystals, our DFT code and VASP agreed within 0.05 eV on a centre and 1 point on a share nine times in ten, but another choice of orbitals often changes a share by 10 to 60% of itself, and typically moves a centre by 0.1 eV, or by 0.3 for an early metal's d and 0.7 for a metal's p."}, "notes": ["Our DFT code projects the states on free atoms' orbitals, made orthogonal by Löwdin's method, and our own script averages over energy, so counts and shares are approximate.", "A shell's centre is the mean energy of the middle 80% of its filled states, over all its element's atoms, and its marks are the means around their 10% and 90% points. Its count includes its share of the bonds, so a formally empty shell has one too.", "Energies are from the Fermi level, and states are counted down to −17 eV. A shell may have gaps between its marks, so its centre is a mean and needn't be a level. Weight in a distant band can pull a mark far out, and the centre too.", "Densities of states are of both spins, and are converged to about 5%, except beside narrow peaks and in dips. Those at the Fermi level are averaged over about 0.1 eV, so beside a steep edge they take in its tail.", "The rest of the states lies in shells that aren't named, such as most elements' outer s, or in no orbital, as between the atoms. Most metals' empty p shells aren't projected on, so their neighbours' counts and shares take in part of that weight.", "These states are calculated without spin–orbit coupling, which would split Ta 5d."], "values": {"filled_shells": {"Ta 5d": {"electrons_per_atom": 3.9, "centre_eV": -2.76, "lower_mark_eV": -6.5, "upper_mark_eV": -0.8}, "Ga 4s": {"electrons_per_atom": 1.2, "centre_eV": -6.34, "lower_mark_eV": -8.9, "upper_mark_eV": -2.9}, "Ga 4p": {"electrons_per_atom": 2.2, "centre_eV": -2.94, "lower_mark_eV": -7.5, "upper_mark_eV": -1.1}, "Al 3p": {"electrons_per_atom": 2.2, "centre_eV": -2.88, "lower_mark_eV": -6.7, "upper_mark_eV": -1.2}, "B 2p": {"electrons_per_atom": 2.5, "centre_eV": -3.31, "lower_mark_eV": -5.8, "upper_mark_eV": -1.7}}, "states_at_the_fermi_level_per_eV_per_atom": 0.21, "mean_states_per_eV_per_atom_in_ranges_from_the_fermi_level": {"−1.5 to 0 eV": 0.44, "−0.3 to 0 eV": 0.21, "0 to 0.3 eV": 0.23, "0 to 1.5 eV": 0.32}, "shares_at_the_fermi_level_percent": {"Ta 5d": 81, "Ga 4p": 7, "Al 3p": 5, "B 2p": 3, "the rest": 3}, "states_at_the_fermi_level_per_eV_per_atom_of_its_element": {"Ta 5d": 0.35, "Ga 4s": 0.007, "Ga 4p": 0.12, "Al 3p": 0.088, "B 2p": 0.024}}, "structure": {"cell": {"a": 3.173, "c": 13.695}, "sites": [["Ta", "2g", 0, 0, 0.3395], ["Ta", "2h", "1/3", "2/3", 0.1559], ["Ga", "1a", 0, 0, 0], ["Al", "1d", "1/3", "2/3", 0.5], ["B", "2i", "2/3", "1/3", 0.2472]], "relaxed_in": "r²SCAN", "starting_structure": "a calculated one from the Open Quantum Materials Database"}, "ground_state": {"method": "r²SCAN", "program": "our DFT code", "energy_above_hull_meV_per_atom": 96, "magnetic_order": "none"}, "notes_on_the_results": {"notes": ["Within 1.5 eV of the Fermi level the density of states, per eV and atom and averaged over about 0.1 eV, is highest (0.93) at the lower end of that range. Within 1.5 eV of the Fermi level it is lowest (0.20) at −0.20 eV."]}, "run_times": {"this_property": ["Our DFT code, r²SCAN single point with density of states (8 atoms, 507 k-points, 2,880-point k-mesh for the density of states): 62 s on 4 vCPUs (AMD EPYC)."]}}